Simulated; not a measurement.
{"material": "amorphous Sc₀.₆Si₀.₄O₁.₀₃N₀.₄₄ on GaN", "family": "amorphous insulators on GaN and silicon carbide", "design": {"channel": "GaN", "host": "Sc", "guest": "Si", "share": 0.4, "nitrogen": 0.3}, "what": "one periodic stack of amorphous Sc₀.₆Si₀.₄O₁.₀₃N₀.₄₄ and GaN(0001), with two interfaces", "formula": "Ga120Sc30H18N144O58Si20", "method": "Quenched from the melt with the learned potential PET-MAD, and partly relaxed in r²SCAN with the channel's inner planes held. The barriers use this stack's line-up, HSE06 edges for the channel, and dielectric-dependent PBE0 edges for the vibrating glass. The channel is two mirrored halves, whose backs are capped with hydrogen and face each other across a gap.", "check_against_measurements": {"summary": "Barriers for holes were compared with 18 photoemission values from three groups, mostly of simple oxides on GaN. A change of insulator within one group's values was 0.63 eV off, against 1.03 eV for predicting no change, but among the metal oxides alone it was hardly better than predicting no change. Barriers for electrons failed the same check (1.6 eV off, no better than no change), and oxynitrides, the interface's own dipole and the other properties are unchecked.", "properties": {"barrier for holes": {"bar": "missed, with an error in a change of 0.63 eV, where 0.5 was allowed and predicting no change gives 1.03", "least_change_taken_as_resolved": "0.65 eV"}}, "failed": {"barrier for electrons": "an error in a change of 1.63 eV, against a bar of 0.50 and 1.60 for predicting no change"}}, "known_limit": "Against 12 measured cases on GaN and SiC, ten of this method's conduction edges were within about 0.8 eV, as often high as low. MgO's was about 3 eV too low, and that of an oxide of Al and Ti 1.5 eV too high. So a change in the barrier for electrons between insulators was no better than predicting none.", "caveats": ["By our own rule, a cell is partly crystallised if its cations' strongest Bragg peak is over half a perfect crystal's. Glassy ones have 0.15 to 0.4 of it, and some lie between.", "The hybrid's gaps of these glasses can miss those of real films by about 2 eV either way. Silica's is 9.9 eV against a measured 8.9 (Afanas'ev and Stesmans, 2000), and MgO's barriers on GaN are 2.3 eV for holes and 0.1 for electrons, against a measured 1.2 and 2.8 (Supardan and colleagues, 2019)."], "quench_ps": 13.8, "partly_crystallised": false, "strongest_bragg_peak_of_the_cations": 0.194, "barriers_ev": {"electrons": 2.722, "holes": -0.589}, "r2scan_gap_at_one_k_point_ev": 1.22, "largest_force_left_ev_angstrom": 0.096, "structure_from_learned_potential": {"lattice_angstrom": [[9.567, 5.524, 0.0], [-9.567, 5.524, 0.0], [0.0, 0.0, 46.107]], "sites_fractional": [["Ga", 0.9959, 0.5035, 0.6094], ["Ga", 0.1707, 0.8386, 0.6051], ["Ga", 0.0084, 0.005, 0.6088], ["Ga", 0.1536, 0.3328, 0.6099], ["Ga", 0.3298, 0.6672, 0.6096], ["Ga", 0.3306, 0.1802, 0.6127], ["Ga", 0.496, 0.5051, 0.6068], ["Ga", 0.665, 0.8381, 0.6018], ["Ga", 0.4943, 0.0047, 0.6079], ["Ga", 0.6646, 0.345, 0.6103], ["Ga", 0.8412, 0.6756, 0.6056], ["Ga", 0.8249, 0.1755, 0.6094], ["N", 0.1651, 0.6679, 0.5946], ["N", 0.3311, 0.0123, 0.595], ["N", 0.1659, 0.1742, 0.5951], ["N", 0.3243, 0.4992, 0.5952], ["N", 0.4971, 0.8354, 0.5938], ["N", 0.497, 0.3385, 0.595], ["N", 0.6698, 0.6726, 0.5944], ["N", 0.8357, 0.0073, 0.5979], ["N", 0.6595, 0.1738, 0.5947], ["N", 0.8318, 0.5046, 0.5941], ["N", 0.0045, 0.841, 0.5923], ["N", 0.9918, 0.3361, 0.5944], ["Ga", 0.166, 0.6657, 0.5521], ["Ga", 0.3334, 0.0031, 0.5524], ["Ga", 0.1682, 0.1685, 0.5528], ["Ga", 0.331, 0.4993, 0.5525], ["Ga", 0.4976, 0.8332, 0.5512], ["Ga", 0.4993, 0.3326, 0.5527], ["Ga", 0.667, 0.6658, 0.5511], ["Ga", 0.836, 0.0031, 0.5521], ["Ga", 0.6658, 0.1682, 0.5524], ["Ga", 0.833, 0.4992, 0.552], ["Ga", 0.0009, 0.8346, 0.5508], ["Ga", 0.9995, 0.334, 0.5523], ["N", 0.0, 0.5, 0.5383], ["N", 0.1667, 0.8333, 0.5383], ["N", 0.0, 0.0, 0.5383], ["N", 0.1667, 0.3333, 0.5383], ["N", 0.3333, 0.6667, 0.5383], ["N", 0.3333, 0.1667, 0.5383], ["N", 0.5, 0.5, 0.5383], ["N", 0.6667, 0.8333, 0.5383], ["N", 0.5, 0.0, 0.5383], ["N", 0.6667, 0.3333, 0.5383], ["N", 0.8333, 0.6667, 0.5383], ["N", 0.8333, 0.1667, 0.5383], ["Ga", 0.0, 0.5, 0.4959], ["Ga", 0.1667, 0.8333, 0.4959], ["Ga", 0.0, 0.0, 0.4959], ["Ga", 0.1667, 0.3333, 0.4959], ["Ga", 0.3333, 0.6667, 0.4959], ["Ga", 0.3333, 0.1667, 0.4959], ["Ga", 0.5, 0.5, 0.4959], ["Ga", 0.6667, 0.8333, 0.4959], ["Ga", 0.5, 0.0, 0.4959], ["Ga", 0.6667, 0.3333, 0.4959], ["Ga", 0.8333, 0.6667, 0.4959], ["Ga", 0.8333, 0.1667, 0.4959], ["N", 0.1667, 0.6667, 0.482], ["N", 0.3333, 1.0, 0.482], ["N", 0.1667, 0.1667, 0.482], ["N", 0.3333, 0.5, 0.482], ["N", 0.5, 0.8333, 0.482], ["N", 0.5, 0.3333, 0.482], ["N", 0.6667, 0.6667, 0.482], ["N", 0.8333, 1.0, 0.482], ["N", 0.6667, 0.1667, 0.482], ["N", 0.8333, 0.5, 0.482], ["N", 0.0, 0.8333, 0.482], ["N", 1.0, 0.3333, 0.482], ["Ga", 0.1667, 0.6667, 0.4395], ["Ga", 0.3333, 1.0, 0.4395], ["Ga", 0.1667, 0.1667, 0.4395], ["Ga", 0.3333, 0.5, 0.4395], ["Ga", 0.5, 0.8333, 0.4395], ["Ga", 0.5, 0.3333, 0.4395], ["Ga", 0.6667, 0.6667, 0.4395], ["Ga", 0.8333, 1.0, 0.4395], ["Ga", 0.6667, 0.1667, 0.4395], ["Ga", 0.8333, 0.5, 0.4395], ["Ga", 0.0, 0.8333, 0.4395], ["Ga", 1.0, 0.3333, 0.4395], ["N", 0.0, 0.5, 0.4257], ["N", 0.1667, 0.8333, 0.4257], ["N", 0.0, 0.0, 0.4257], ["N", 0.1667, 0.3333, 0.4257], ["N", 0.3333, 0.6667, 0.4257], ["N", 0.3333, 0.1667, 0.4257], ["N", 0.5, 0.5, 0.4257], ["N", 0.6667, 0.8333, 0.4257], ["N", 0.5, 0.0, 0.4257], ["N", 0.6667, 0.3333, 0.4257], ["N", 0.8333, 0.6667, 0.4257], ["N", 0.8333, 0.1667, 0.4257], ["Ga", 0.0, 0.5, 0.3832], ["Ga", 0.1667, 0.8333, 0.3832], ["Ga", 0.0, 0.0, 0.3832], ["Ga", 0.1667, 0.3333, 0.3832], ["Ga", 0.3333, 0.6667, 0.3832], ["Ga", 0.3333, 0.1667, 0.3832], ["Ga", 0.5, 0.5, 0.3832], ["Ga", 0.6667, 0.8333, 0.3832], ["Ga", 0.5, 0.0, 0.3832], ["Ga", 0.6667, 0.3333, 0.3832], ["Ga", 0.8333, 0.6667, 0.3832], ["Ga", 0.8333, 0.1667, 0.3832], ["N", 0.1667, 0.6667, 0.3693], ["N", 0.3333, 1.0, 0.3693], ["N", 0.1667, 0.1667, 0.3693], ["N", 0.3333, 0.5, 0.3693], ["N", 0.5, 0.8333, 0.3693], ["N", 0.5, 0.3333, 0.3693], ["N", 0.6667, 0.6667, 0.3693], ["N", 0.8333, 1.0, 0.3693], ["N", 0.6667, 0.1667, 0.3693], ["N", 0.8333, 0.5, 0.3693], ["N", 0.0, 0.8333, 0.3693], ["N", 1.0, 0.3333, 0.3693], ["H", 0.3333, 1.0, 0.3472], ["H", 0.1667, 0.1667, 0.3472], ["H", 0.3333, 0.5, 0.3472], ["H", 0.5, 0.8333, 0.3472], ["H", 0.6667, 0.6667, 0.3472], ["H", 0.6667, 0.1667, 0.3472], ["H", 0.8333, 0.5, 0.3472], ["H", 0.0, 0.8333, 0.3472], ["H", 1.0, 0.3333, 0.3472], ["Ga", 0.0013, 0.4995, 0.0009], ["Ga", 0.1737, 0.8285, 0.002], ["Ga", 0.9975, 0.9968, 0.0014], ["Ga", 0.1651, 0.3248, 0.0028], ["Ga", 0.3292, 0.6529, 0.9986], ["Ga", 0.3311, 0.164, 0.999], ["Ga", 0.503, 0.5002, 0.002], ["Ga", 0.6635, 0.8315, 0.9982], ["Ga", 0.5007, 0.9965, 0.001], ["Ga", 0.6672, 0.3345, 0.9997], ["Ga", 0.8324, 0.6655, 0.004], ["Ga", 0.8313, 0.1629, 0.999], ["N", 0.169, 0.6615, 0.0145], ["N", 0.3352, 0.9994, 0.0138], ["N", 0.1658, 0.1596, 0.0151], ["N", 0.3337, 0.4923, 0.0149], ["N", 0.4925, 0.8252, 0.0137], ["N", 0.4999, 0.3303, 0.013], ["N", 0.6669, 0.6693, 0.0151], ["N", 0.8309, 0.997, 0.0139], ["N", 0.6651, 0.1678, 0.0137], ["N", 0.8322, 0.4967, 0.0146], ["N", 0.0044, 0.8305, 0.0138], ["N", 0.9987, 0.3297, 0.0137], ["Ga", 0.1676, 0.6658, 0.0567], ["Ga", 0.3343, 0.0006, 0.0564], ["Ga", 0.167, 0.1656, 0.057], ["Ga", 0.3336, 0.4998, 0.0569], ["Ga", 0.4989, 0.8318, 0.0559], ["Ga", 0.5001, 0.3326, 0.0562], ["Ga", 0.6663, 0.6681, 0.0571], ["Ga", 0.8324, 0.9994, 0.0561], ["Ga", 0.6667, 0.1671, 0.0563], ["Ga", 0.8331, 0.4987, 0.057], ["Ga", 0.0012, 0.8336, 0.0568], ["Ga", 0.9991, 0.3323, 0.0563], ["N", 0.0, 0.5, 0.0702], ["N", 0.1667, 0.8333, 0.0702], ["N", 0.0, 0.0, 0.0702], ["N", 0.1667, 0.3333, 0.0702], ["N", 0.3333, 0.6667, 0.0702], ["N", 0.3333, 0.1667, 0.0702], ["N", 0.5, 0.5, 0.0702], ["N", 0.6667, 0.8333, 0.0702], ["N", 0.5, 0.0, 0.0702], ["N", 0.6667, 0.3333, 0.0702], ["N", 0.8333, 0.6667, 0.0702], ["N", 0.8333, 0.1667, 0.0702], ["Ga", 0.0, 0.5, 0.1127], ["Ga", 0.1667, 0.8333, 0.1127], ["Ga", 0.0, 0.0, 0.1127], ["Ga", 0.1667, 0.3333, 0.1127], ["Ga", 0.3333, 0.6667, 0.1127], ["Ga", 0.3333, 0.1667, 0.1127], ["Ga", 0.5, 0.5, 0.1127], ["Ga", 0.6667, 0.8333, 0.1127], ["Ga", 0.5, 0.0, 0.1127], ["Ga", 0.6667, 0.3333, 0.1127], ["Ga", 0.8333, 0.6667, 0.1127], ["Ga", 0.8333, 0.1667, 0.1127], ["N", 0.1667, 0.6667, 0.1265], ["N", 0.3333, 1.0, 0.1265], ["N", 0.1667, 0.1667, 0.1265], ["N", 0.3333, 0.5, 0.1265], ["N", 0.5, 0.8333, 0.1265], ["N", 0.5, 0.3333, 0.1265], ["N", 0.6667, 0.6667, 0.1265], ["N", 0.8333, 1.0, 0.1265], ["N", 0.6667, 0.1667, 0.1265], ["N", 0.8333, 0.5, 0.1265], ["N", 0.0, 0.8333, 0.1265], ["N", 1.0, 0.3333, 0.1265], ["Ga", 0.1667, 0.6667, 0.169], ["Ga", 0.3333, 1.0, 0.169], ["Ga", 0.1667, 0.1667, 0.169], ["Ga", 0.3333, 0.5, 0.169], ["Ga", 0.5, 0.8333, 0.169], ["Ga", 0.5, 0.3333, 0.169], ["Ga", 0.6667, 0.6667, 0.169], ["Ga", 0.8333, 1.0, 0.169], ["Ga", 0.6667, 0.1667, 0.169], ["Ga", 0.8333, 0.5, 0.169], ["Ga", 0.0, 0.8333, 0.169], ["Ga", 1.0, 0.3333, 0.169], ["N", 0.0, 0.5, 0.1829], ["N", 0.1667, 0.8333, 0.1829], ["N", 0.0, 0.0, 0.1829], ["N", 0.1667, 0.3333, 0.1829], ["N", 0.3333, 0.6667, 0.1829], ["N", 0.3333, 0.1667, 0.1829], ["N", 0.5, 0.5, 0.1829], ["N", 0.6667, 0.8333, 0.1829], ["N", 0.5, 0.0, 0.1829], ["N", 0.6667, 0.3333, 0.1829], ["N", 0.8333, 0.6667, 0.1829], ["N", 0.8333, 0.1667, 0.1829], ["Ga", 0.0, 0.5, 0.2253], ["Ga", 0.1667, 0.8333, 0.2253], ["Ga", 0.0, 0.0, 0.2253], ["Ga", 0.1667, 0.3333, 0.2253], ["Ga", 0.3333, 0.6667, 0.2253], ["Ga", 0.3333, 0.1667, 0.2253], ["Ga", 0.5, 0.5, 0.2253], ["Ga", 0.6667, 0.8333, 0.2253], ["Ga", 0.5, 0.0, 0.2253], ["Ga", 0.6667, 0.3333, 0.2253], ["Ga", 0.8333, 0.6667, 0.2253], ["Ga", 0.8333, 0.1667, 0.2253], ["N", 0.1667, 0.6667, 0.2392], ["N", 0.3333, 1.0, 0.2392], ["N", 0.1667, 0.1667, 0.2392], ["N", 0.3333, 0.5, 0.2392], ["N", 0.5, 0.8333, 0.2392], ["N", 0.5, 0.3333, 0.2392], ["N", 0.6667, 0.6667, 0.2392], ["N", 0.8333, 1.0, 0.2392], ["N", 0.6667, 0.1667, 0.2392], ["N", 0.8333, 0.5, 0.2392], ["N", 0.0, 0.8333, 0.2392], ["N", 1.0, 0.3333, 0.2392], ["H", 0.3333, 1.0, 0.2613], ["H", 0.1667, 0.1667, 0.2613], ["H", 0.3333, 0.5, 0.2613], ["H", 0.5, 0.8333, 0.2613], ["H", 0.6667, 0.6667, 0.2613], ["H", 0.6667, 0.1667, 0.2613], ["H", 0.8333, 0.5, 0.2613], ["H", 0.0, 0.8333, 0.2613], ["H", 1.0, 0.3333, 0.2613], ["Sc", 0.1704, 0.642, 0.9308], ["O", 0.0729, 0.9923, 0.646], ["Sc", 0.3426, 0.0065, 0.939], ["O", 0.693, 0.3914, 0.9553], ["Sc", 0.8793, 0.7039, 0.833], ["O", 0.412, 0.9959, 0.8961], ["O", 0.9252, 0.2918, 0.8117], ["O", 0.7775, 0.1956, 0.6481], ["N", 0.31, 0.9838, 0.831], ["O", 0.3415, 0.4591, 0.6866], ["O", 0.0988, 0.3436, 0.7082], ["Sc", 0.2927, 0.6166, 0.8628], ["O", 0.4323, 0.3252, 0.7179], ["Sc", 0.9969, 0.9461, 0.7212], ["N", 0.1204, 0.1795, 0.8101], ["O", 0.0142, 0.8127, 0.6932], ["O", 0.5787, 0.622, 0.7393], ["Si", 0.4914, 0.9002, 0.8927], ["Sc", 0.7029, 0.3231, 0.8654], ["O", 0.0044, 0.7109, 0.8021], ["O", 0.0898, 0.4057, 0.9235], ["Sc", 0.2125, 0.7898, 0.8096], ["O", 0.7179, 0.3835, 0.7473], ["N", 0.0953, 0.5629, 0.8846], ["Si", 0.998, 0.6403, 0.8822], ["N", 0.9698, 0.1074, 0.9036], ["Sc", 0.6006, 0.8154, 0.756], ["O", 0.1611, 0.9712, 0.9168], ["O", 0.4171, 0.8554, 0.7956], ["O", 0.1894, 0.8192, 0.7653], ["N", 0.3403, 0.6841, 0.6508], ["N", 0.5532, 0.3908, 0.8722], ["O", 0.6817, 0.5911, 0.9153], ["N", 0.1268, 0.3515, 0.8638], ["O", 0.5106, 0.8714, 0.8579], ["O", 0.4753, 0.3262, 0.8071], ["N", 0.2157, 0.6114, 0.8232], ["O", 0.9088, 0.7156, 0.6441], ["O", 0.5393, 0.7088, 0.6895], ["Sc", 0.1667, 0.2218, 0.6789], ["O", 0.4189, 0.0888, 0.7398], ["N", 0.0256, 0.1733, 0.7562], ["O", 0.6637, 0.4043, 0.6486], ["Si", 0.2306, 0.4301, 0.9419], ["Si", 0.6846, 0.5345, 0.9482], ["O", 0.5765, 0.7109, 0.804], ["N", 0.2336, 0.1525, 0.8637], ["N", 0.8528, 0.2823, 0.8936], ["O", 0.5445, 0.5257, 0.962], ["Si", 0.6569, 0.9994, 0.9471], ["O", 0.9604, 0.0651, 0.6892], ["O", 0.6043, 0.1797, 0.6898], ["O", 0.9998, 0.5091, 0.9612], ["Sc", 0.9574, 0.3375, 0.6748], ["O", 0.9419, 0.6264, 0.7472], ["N", 0.6631, 0.2045, 0.8299], ["N", 0.3861, 0.6894, 0.7489], ["O", 0.8935, 0.8954, 0.8285], ["Sc", 0.8561, 0.3401, 0.9399], ["O", 0.3976, 0.5192, 0.8493], ["Si", 0.6587, 0.6972, 0.7089], ["Si", 0.1788, 0.2528, 0.7753], ["O", 0.9708, 0.3981, 0.7509], ["Si", 0.3377, 0.1726, 0.7327], ["Sc", 0.3623, 0.5099, 0.7339], ["Sc", 0.0373, 0.1296, 0.8569], ["Sc", 0.8331, 0.5444, 0.6713], ["O", 0.3256, 0.1493, 0.9592], ["O", 0.19, 0.8218, 0.9602], ["N", 0.2687, 0.4295, 0.7785], ["Sc", 0.2963, 0.155, 0.8181], ["Si", 0.8201, 0.1033, 0.8932], ["N", 0.6344, 0.8423, 0.9584], ["Si", 0.9814, 0.2687, 0.7345], ["Si", 0.7673, 0.1746, 0.806], ["N", 0.4769, 0.9833, 0.648], ["O", 0.6899, 0.6779, 0.8591], ["O", 0.503, 0.5492, 0.6455], ["Si", 0.881, 0.467, 0.7373], ["O", 0.5113, 0.0041, 0.9593], ["O", 0.1871, 0.8303, 0.6481], ["N", 0.6546, 0.9993, 0.9093], ["Sc", 0.7002, 0.8626, 0.837], ["Sc", 0.1238, 0.3935, 0.8175], ["O", 0.0005, 0.9796, 0.9615], ["N", 0.3834, 0.7393, 0.907], ["Si", 0.0342, 0.3866, 0.8877], ["Sc", 0.4935, 0.6715, 0.9349], ["Sc", 0.6542, 0.3497, 0.7911], ["O", 0.8937, 0.4576, 0.7023], ["O", 0.6941, 0.1907, 0.777], ["Sc", 0.4961, 0.9983, 0.8256], ["O", 0.7296, 0.535, 0.8115], ["N", 0.8279, 0.1705, 0.7167], ["Sc", 0.5009, 0.3864, 0.6754], ["O", 0.3367, 0.4302, 0.9176], ["O", 0.8049, 0.0479, 0.8597], ["Si", 0.3389, 0.8343, 0.6631], ["N", 0.8316, 0.5458, 0.8708], ["O", 0.1697, 0.2941, 0.9626], ["N", 0.7951, 0.1555, 0.959], ["N", 0.3015, 0.5884, 0.9586], ["Sc", 0.014, 0.8189, 0.9444], ["O", 0.6956, 0.5888, 0.6925], ["O", 0.1996, 0.0989, 0.7119], ["O", 0.0027, 0.6807, 0.9164], ["Sc", 0.5476, 0.5233, 0.8228], ["Sc", 0.6363, 0.1634, 0.7325], ["Si", 0.8015, 0.0177, 0.7013], ["N", 0.9757, 0.8833, 0.7638], ["Sc", 0.9397, 0.0114, 0.789], ["Sc", 0.3607, 0.8627, 0.7391], ["O", 0.3381, 0.2406, 0.6515], ["Sc", 0.1134, 0.1213, 0.9317], ["O", 0.3209, 0.8369, 0.697], ["O", 0.9699, 0.491, 0.649], ["Si", 0.0213, 0.7624, 0.7678], ["Si", 0.6831, 0.5519, 0.8802], ["Si", 0.6286, 0.0868, 0.6665], ["Si", 0.4207, 0.6033, 0.667], ["Sc", 0.3684, 0.646, 0.7923], ["O", 0.6786, 0.9771, 0.6775], ["O", 0.065, 0.7805, 0.8618], ["O", 0.7462, 0.0129, 0.8032], ["O", 0.8244, 0.6649, 0.963], ["Sc", 0.3467, 0.358, 0.8764], ["O", 0.5711, 0.9615, 0.7399], ["O", 0.2806, 0.1884, 0.7654], ["N", 0.7662, 0.8673, 0.7202], ["Sc", 0.2366, 0.9764, 0.8727], ["O", 0.0914, 0.2988, 0.6483], ["Si", 0.0484, 0.8465, 0.6598]]}, "structure_after_r2scan": {"lattice_angstrom": [[9.567, 5.524, 0.0], [-9.567, 5.524, 0.0], [0.0, 0.0, 46.107]], "sites_fractional": [["Ga", 0.9976, 0.503, 0.6097], ["Ga", 0.1723, 0.8381, 0.6056], ["Ga", 0.0108, 0.0043, 0.609], ["Ga", 0.1555, 0.332, 0.6102], ["Ga", 0.3316, 0.6663, 0.6098], ["Ga", 0.3326, 0.1798, 0.6128], ["Ga", 0.4978, 0.5044, 0.6071], ["Ga", 0.666, 0.8373, 0.6027], ["Ga", 0.4963, 0.0044, 0.6082], ["Ga", 0.667, 0.3449, 0.6107], ["Ga", 0.8428, 0.675, 0.6058], ["Ga", 0.827, 0.1751, 0.6095], ["N", 0.167, 0.6679, 0.5946], ["N", 0.3327, 0.0114, 0.595], ["N", 0.1675, 0.1736, 0.595], ["N", 0.3262, 0.4988, 0.595], ["N", 0.4987, 0.8349, 0.5937], ["N", 0.4993, 0.3387, 0.595], ["N", 0.6718, 0.6726, 0.5943], ["N", 0.8374, 0.0065, 0.5976], ["N", 0.6613, 0.1734, 0.5946], ["N", 0.8337, 0.5045, 0.594], ["N", 0.0065, 0.8404, 0.5922], ["N", 0.9936, 0.3357, 0.5944], ["Ga", 0.1661, 0.6657, 0.5524], ["Ga", 0.3335, 0.0031, 0.5527], ["Ga", 0.1684, 0.1686, 0.553], ["Ga", 0.331, 0.4992, 0.5528], ["Ga", 0.498, 0.8332, 0.5516], ["Ga", 0.4997, 0.3325, 0.553], ["Ga", 0.6673, 0.666, 0.5514], ["Ga", 0.8362, 0.0031, 0.5526], ["Ga", 0.6658, 0.1683, 0.5527], ["Ga", 0.8332, 0.4991, 0.5523], ["Ga", 0.0012, 0.8345, 0.551], ["Ga", 0.9997, 0.3341, 0.5526], ["N", 0.0, 0.5, 0.5383], ["N", 0.1667, 0.8333, 0.5383], ["N", 0.0, 0.0, 0.5383], ["N", 0.1667, 0.3333, 0.5383], ["N", 0.3333, 0.6667, 0.5383], ["N", 0.3333, 0.1667, 0.5383], ["N", 0.5, 0.5, 0.5383], ["N", 0.6667, 0.8333, 0.5383], ["N", 0.5, 0.0, 0.5383], ["N", 0.6667, 0.3333, 0.5383], ["N", 0.8333, 0.6667, 0.5383], ["N", 0.8333, 0.1667, 0.5383], ["Ga", 0.0, 0.5, 0.4959], ["Ga", 0.1667, 0.8333, 0.4959], ["Ga", 0.0, 0.0, 0.4959], ["Ga", 0.1667, 0.3333, 0.4959], ["Ga", 0.3333, 0.6667, 0.4959], ["Ga", 0.3333, 0.1667, 0.4959], ["Ga", 0.5, 0.5, 0.4959], ["Ga", 0.6667, 0.8333, 0.4959], ["Ga", 0.5, 0.0, 0.4959], ["Ga", 0.6667, 0.3333, 0.4959], ["Ga", 0.8333, 0.6667, 0.4959], ["Ga", 0.8333, 0.1667, 0.4959], ["N", 0.1667, 0.6667, 0.482], ["N", 0.3333, 1.0, 0.482], ["N", 0.1667, 0.1667, 0.482], ["N", 0.3333, 0.5, 0.482], ["N", 0.5, 0.8333, 0.482], ["N", 0.5, 0.3333, 0.482], ["N", 0.6667, 0.6667, 0.482], ["N", 0.8333, 1.0, 0.482], ["N", 0.6667, 0.1667, 0.482], ["N", 0.8333, 0.5, 0.482], ["N", 0.0, 0.8333, 0.482], ["N", 1.0, 0.3333, 0.482], ["Ga", 0.1667, 0.6667, 0.4395], ["Ga", 0.3333, 1.0, 0.4395], ["Ga", 0.1667, 0.1667, 0.4395], ["Ga", 0.3333, 0.5, 0.4395], ["Ga", 0.5, 0.8333, 0.4395], ["Ga", 0.5, 0.3333, 0.4395], ["Ga", 0.6667, 0.6667, 0.4395], ["Ga", 0.8333, 1.0, 0.4395], ["Ga", 0.6667, 0.1667, 0.4395], ["Ga", 0.8333, 0.5, 0.4395], ["Ga", 0.0, 0.8333, 0.4395], ["Ga", 1.0, 0.3333, 0.4395], ["N", 0.0, 0.5, 0.4257], ["N", 0.1667, 0.8333, 0.4257], ["N", 0.0, 0.0, 0.4257], ["N", 0.1667, 0.3333, 0.4257], ["N", 0.3333, 0.6667, 0.4257], ["N", 0.3333, 0.1667, 0.4257], ["N", 0.5, 0.5, 0.4257], ["N", 0.6667, 0.8333, 0.4257], ["N", 0.5, 0.0, 0.4257], ["N", 0.6667, 0.3333, 0.4257], ["N", 0.8333, 0.6667, 0.4257], ["N", 0.8333, 0.1667, 0.4257], ["Ga", 0.0, 0.5, 0.3832], ["Ga", 0.1667, 0.8333, 0.3832], ["Ga", 0.0, 0.0, 0.3832], ["Ga", 0.1667, 0.3333, 0.3832], ["Ga", 0.3333, 0.6667, 0.3832], ["Ga", 0.3333, 0.1667, 0.3832], ["Ga", 0.5, 0.5, 0.3832], ["Ga", 0.6667, 0.8333, 0.3832], ["Ga", 0.5, 0.0, 0.3832], ["Ga", 0.6667, 0.3333, 0.3832], ["Ga", 0.8333, 0.6667, 0.3832], ["Ga", 0.8333, 0.1667, 0.3832], ["N", 0.1667, 0.6667, 0.3693], ["N", 0.3333, 1.0, 0.3693], ["N", 0.1667, 0.1667, 0.3693], ["N", 0.3333, 0.5, 0.3693], ["N", 0.5, 0.8333, 0.3693], ["N", 0.5, 0.3333, 0.3693], ["N", 0.6667, 0.6667, 0.3693], ["N", 0.8333, 1.0, 0.3693], ["N", 0.6667, 0.1667, 0.3693], ["N", 0.8333, 0.5, 0.3693], ["N", 0.0, 0.8333, 0.3693], ["N", 1.0, 0.3333, 0.3693], ["H", 0.3333, 1.0, 0.3472], ["H", 0.1667, 0.1667, 0.3472], ["H", 0.3333, 0.5, 0.3472], ["H", 0.5, 0.8333, 0.3472], ["H", 0.6667, 0.6667, 0.3472], ["H", 0.6667, 0.1667, 0.3472], ["H", 0.8333, 0.5, 0.3472], ["H", 0.0, 0.8333, 0.3472], ["H", 1.0, 0.3333, 0.3472], ["Ga", 0.0016, 0.498, 0.0], ["Ga", 0.1746, 0.8276, 0.0013], ["Ga", 0.9988, 0.9953, 0.0008], ["Ga", 0.1662, 0.3233, 0.0025], ["Ga", 0.3298, 0.6512, 0.998], ["Ga", 0.3327, 0.1631, 0.9986], ["Ga", 0.504, 0.4989, 0.0016], ["Ga", 0.6642, 0.83, 0.9979], ["Ga", 0.5016, 0.9953, 0.0004], ["Ga", 0.6681, 0.3331, 0.9989], ["Ga", 0.8334, 0.6644, 0.0034], ["Ga", 0.8321, 0.1614, 0.9985], ["N", 0.1695, 0.6601, 0.0141], ["N", 0.3363, 0.9981, 0.0137], ["N", 0.167, 0.1582, 0.0149], ["N", 0.3348, 0.491, 0.0147], ["N", 0.4932, 0.8242, 0.0135], ["N", 0.5013, 0.3296, 0.013], ["N", 0.6681, 0.668, 0.0149], ["N", 0.8322, 0.9959, 0.0137], ["N", 0.6659, 0.1667, 0.0135], ["N", 0.8331, 0.4956, 0.0143], ["N", 0.0052, 0.829, 0.0138], ["N", 0.9997, 0.3286, 0.0134], ["Ga", 0.1676, 0.6656, 0.0563], ["Ga", 0.3343, 0.0004, 0.0561], ["Ga", 0.167, 0.1654, 0.0567], ["Ga", 0.3338, 0.4997, 0.0566], ["Ga", 0.4987, 0.8316, 0.0556], ["Ga", 0.5003, 0.3325, 0.0559], ["Ga", 0.6665, 0.6681, 0.0568], ["Ga", 0.8325, 0.9994, 0.0558], ["Ga", 0.6666, 0.1671, 0.0559], ["Ga", 0.8331, 0.4986, 0.0566], ["Ga", 0.0013, 0.8334, 0.0565], ["Ga", 0.9992, 0.3323, 0.056], ["N", 0.0, 0.5, 0.0702], ["N", 0.1667, 0.8333, 0.0702], ["N", 0.0, 0.0, 0.0702], ["N", 0.1667, 0.3333, 0.0702], ["N", 0.3333, 0.6667, 0.0702], ["N", 0.3333, 0.1667, 0.0702], ["N", 0.5, 0.5, 0.0702], ["N", 0.6667, 0.8333, 0.0702], ["N", 0.5, 0.0, 0.0702], ["N", 0.6667, 0.3333, 0.0702], ["N", 0.8333, 0.6667, 0.0702], ["N", 0.8333, 0.1667, 0.0702], ["Ga", 0.0, 0.5, 0.1127], ["Ga", 0.1667, 0.8333, 0.1127], ["Ga", 0.0, 0.0, 0.1127], ["Ga", 0.1667, 0.3333, 0.1127], ["Ga", 0.3333, 0.6667, 0.1127], ["Ga", 0.3333, 0.1667, 0.1127], ["Ga", 0.5, 0.5, 0.1127], ["Ga", 0.6667, 0.8333, 0.1127], ["Ga", 0.5, 0.0, 0.1127], ["Ga", 0.6667, 0.3333, 0.1127], ["Ga", 0.8333, 0.6667, 0.1127], ["Ga", 0.8333, 0.1667, 0.1127], ["N", 0.1667, 0.6667, 0.1265], ["N", 0.3333, 1.0, 0.1265], ["N", 0.1667, 0.1667, 0.1265], ["N", 0.3333, 0.5, 0.1265], ["N", 0.5, 0.8333, 0.1265], ["N", 0.5, 0.3333, 0.1265], ["N", 0.6667, 0.6667, 0.1265], ["N", 0.8333, 1.0, 0.1265], ["N", 0.6667, 0.1667, 0.1265], ["N", 0.8333, 0.5, 0.1265], ["N", 0.0, 0.8333, 0.1265], ["N", 1.0, 0.3333, 0.1265], ["Ga", 0.1667, 0.6667, 0.169], ["Ga", 0.3333, 1.0, 0.169], ["Ga", 0.1667, 0.1667, 0.169], ["Ga", 0.3333, 0.5, 0.169], ["Ga", 0.5, 0.8333, 0.169], ["Ga", 0.5, 0.3333, 0.169], ["Ga", 0.6667, 0.6667, 0.169], ["Ga", 0.8333, 1.0, 0.169], ["Ga", 0.6667, 0.1667, 0.169], ["Ga", 0.8333, 0.5, 0.169], ["Ga", 0.0, 0.8333, 0.169], ["Ga", 1.0, 0.3333, 0.169], ["N", 0.0, 0.5, 0.1829], ["N", 0.1667, 0.8333, 0.1829], ["N", 0.0, 0.0, 0.1829], ["N", 0.1667, 0.3333, 0.1829], ["N", 0.3333, 0.6667, 0.1829], ["N", 0.3333, 0.1667, 0.1829], ["N", 0.5, 0.5, 0.1829], ["N", 0.6667, 0.8333, 0.1829], ["N", 0.5, 0.0, 0.1829], ["N", 0.6667, 0.3333, 0.1829], ["N", 0.8333, 0.6667, 0.1829], ["N", 0.8333, 0.1667, 0.1829], ["Ga", 0.0, 0.5, 0.2253], ["Ga", 0.1667, 0.8333, 0.2253], ["Ga", 0.0, 0.0, 0.2253], ["Ga", 0.1667, 0.3333, 0.2253], ["Ga", 0.3333, 0.6667, 0.2253], ["Ga", 0.3333, 0.1667, 0.2253], ["Ga", 0.5, 0.5, 0.2253], ["Ga", 0.6667, 0.8333, 0.2253], ["Ga", 0.5, 0.0, 0.2253], ["Ga", 0.6667, 0.3333, 0.2253], ["Ga", 0.8333, 0.6667, 0.2253], ["Ga", 0.8333, 0.1667, 0.2253], ["N", 0.1667, 0.6667, 0.2392], ["N", 0.3333, 1.0, 0.2392], ["N", 0.1667, 0.1667, 0.2392], ["N", 0.3333, 0.5, 0.2392], ["N", 0.5, 0.8333, 0.2392], ["N", 0.5, 0.3333, 0.2392], ["N", 0.6667, 0.6667, 0.2392], ["N", 0.8333, 1.0, 0.2392], ["N", 0.6667, 0.1667, 0.2392], ["N", 0.8333, 0.5, 0.2392], ["N", 0.0, 0.8333, 0.2392], ["N", 1.0, 0.3333, 0.2392], ["H", 0.3333, 1.0, 0.2613], ["H", 0.1667, 0.1667, 0.2613], ["H", 0.3333, 0.5, 0.2613], ["H", 0.5, 0.8333, 0.2613], ["H", 0.6667, 0.6667, 0.2613], ["H", 0.6667, 0.1667, 0.2613], ["H", 0.8333, 0.5, 0.2613], ["H", 0.0, 0.8333, 0.2613], ["H", 1.0, 0.3333, 0.2613], ["Sc", 0.1721, 0.6367, 0.9298], ["O", 0.0784, 0.9903, 0.6455], ["Sc", 0.3438, 0.0042, 0.9384], ["O", 0.6942, 0.3879, 0.9554], ["Sc", 0.8832, 0.6983, 0.8327], ["O", 0.4121, 0.9876, 0.8957], ["O", 0.9287, 0.2774, 0.8124], ["O", 0.7805, 0.1946, 0.6476], ["N", 0.314, 0.9773, 0.8306], ["O", 0.3458, 0.4568, 0.6863], ["O", 0.1031, 0.3396, 0.7078], ["Sc", 0.2934, 0.6029, 0.8627], ["O", 0.4365, 0.321, 0.7169], ["Sc", 0.0027, 0.9457, 0.7218], ["N", 0.125, 0.1732, 0.8092], ["O", 0.0161, 0.8082, 0.6931], ["O", 0.5843, 0.6194, 0.7391], ["Si", 0.4924, 0.8931, 0.8923], ["Sc", 0.7056, 0.3158, 0.8642], ["O", 0.0063, 0.7037, 0.8015], ["O", 0.0918, 0.3984, 0.9233], ["Sc", 0.2143, 0.7818, 0.8093], ["O", 0.7224, 0.3785, 0.7471], ["N", 0.0966, 0.5554, 0.8848], ["Si", 0.0009, 0.6339, 0.8817], ["N", 0.9711, 0.1006, 0.9029], ["Sc", 0.6079, 0.8125, 0.7563], ["O", 0.1641, 0.9701, 0.9166], ["O", 0.4186, 0.8482, 0.7947], ["O", 0.1922, 0.8149, 0.765], ["N", 0.3433, 0.6825, 0.6508], ["N", 0.5569, 0.3832, 0.8714], ["O", 0.6839, 0.5838, 0.9148], ["N", 0.132, 0.3472, 0.8635], ["O", 0.5141, 0.864, 0.8578], ["O", 0.4795, 0.32, 0.806], ["N", 0.2197, 0.6044, 0.8233], ["O", 0.9131, 0.7151, 0.6438], ["O", 0.5417, 0.7068, 0.6898], ["Sc", 0.172, 0.2211, 0.6794], ["O", 0.425, 0.0857, 0.7393], ["N", 0.029, 0.165, 0.755], ["O", 0.6695, 0.4065, 0.6485], ["Si", 0.2329, 0.4261, 0.9418], ["Si", 0.6862, 0.5308, 0.948], ["O", 0.581, 0.7035, 0.8039], ["N", 0.2361, 0.1465, 0.863], ["N", 0.855, 0.2751, 0.893], ["O", 0.547, 0.5237, 0.9618], ["Si", 0.6575, 0.9956, 0.9467], ["O", 0.9663, 0.0622, 0.6883], ["O", 0.6091, 0.176, 0.6897], ["O", 0.9999, 0.5045, 0.9605], ["Sc", 0.9607, 0.335, 0.6753], ["O", 0.9464, 0.6223, 0.7465], ["N", 0.6642, 0.1968, 0.8287], ["N", 0.392, 0.6849, 0.7489], ["O", 0.8971, 0.8908, 0.8285], ["Sc", 0.8592, 0.3358, 0.9387], ["O", 0.4003, 0.5086, 0.8485], ["Si", 0.6626, 0.6955, 0.7089], ["Si", 0.182, 0.2467, 0.7745], ["O", 0.9754, 0.3931, 0.7504], ["Si", 0.3433, 0.1687, 0.732], ["Sc", 0.3663, 0.5058, 0.734], ["Sc", 0.0396, 0.1224, 0.856], ["Sc", 0.8407, 0.5467, 0.6719], ["O", 0.3313, 0.1484, 0.9591], ["O", 0.191, 0.8203, 0.96], ["N", 0.2698, 0.4237, 0.7775], ["Sc", 0.3014, 0.1501, 0.8174], ["Si", 0.8209, 0.0963, 0.8927], ["N", 0.6356, 0.8386, 0.9581], ["Si", 0.9851, 0.2632, 0.7342], ["Si", 0.7702, 0.1651, 0.8056], ["N", 0.4804, 0.981, 0.6481], ["O", 0.6926, 0.6698, 0.8589], ["O", 0.5071, 0.5512, 0.6451], ["Si", 0.8853, 0.4623, 0.7373], ["O", 0.5117, 0.0003, 0.959], ["O", 0.1909, 0.8287, 0.6481], ["N", 0.6553, 0.9939, 0.909], ["Sc", 0.7021, 0.8542, 0.8369], ["Sc", 0.1283, 0.3856, 0.8168], ["O", 0.0045, 0.9774, 0.9614], ["N", 0.3848, 0.7326, 0.9068], ["Si", 0.0367, 0.3792, 0.8874], ["Sc", 0.4948, 0.6685, 0.9343], ["Sc", 0.6588, 0.3414, 0.7909], ["O", 0.8971, 0.4534, 0.7021], ["O", 0.7054, 0.1861, 0.776], ["Sc", 0.4986, 0.9883, 0.8252], ["O", 0.7347, 0.5246, 0.8119], ["N", 0.8335, 0.1682, 0.7153], ["Sc", 0.5072, 0.3876, 0.6755], ["O", 0.3395, 0.427, 0.9175], ["O", 0.8059, 0.0411, 0.8592], ["Si", 0.3429, 0.8326, 0.6636], ["N", 0.8346, 0.5387, 0.8707], ["O", 0.1725, 0.2905, 0.9625], ["N", 0.796, 0.1524, 0.9585], ["N", 0.3023, 0.5844, 0.9584], ["Sc", 0.0166, 0.8172, 0.9433], ["O", 0.6975, 0.5873, 0.6916], ["O", 0.206, 0.0947, 0.7108], ["O", 0.0098, 0.6816, 0.9155], ["Sc", 0.5518, 0.5145, 0.8224], ["Sc", 0.6408, 0.157, 0.7325], ["Si", 0.8077, 0.0149, 0.7005], ["N", 0.9772, 0.8773, 0.7638], ["Sc", 0.9431, 0.0058, 0.7891], ["Sc", 0.3656, 0.857, 0.7398], ["O", 0.3433, 0.2426, 0.651], ["Sc", 0.1138, 0.1183, 0.931], ["O", 0.3231, 0.8333, 0.6973], ["O", 0.9729, 0.4899, 0.6489], ["Si", 0.0242, 0.757, 0.7675], ["Si", 0.6864, 0.5443, 0.8798], ["Si", 0.6334, 0.0836, 0.6666], ["Si", 0.424, 0.6022, 0.6673], ["Sc", 0.3734, 0.6394, 0.7924], ["O", 0.6863, 0.9744, 0.6762], ["O", 0.0681, 0.7723, 0.8607], ["O", 0.7441, 0.0013, 0.8025], ["O", 0.8266, 0.6619, 0.9625], ["Sc", 0.3504, 0.3507, 0.8763], ["O", 0.5769, 0.9559, 0.7395], ["O", 0.2845, 0.1839, 0.7644], ["N", 0.7723, 0.8655, 0.7194], ["Sc", 0.2383, 0.9694, 0.8719], ["O", 0.0947, 0.2964, 0.6482], ["Si", 0.0526, 0.8451, 0.66]]}, "definitions": "The barrier for holes is the channel's valence edge less the insulator's, and that for electrons is the insulator's conduction edge less the channel's. By our own rule, the glass's valence edge passes over one filled level for every 20 anions, which in oxides usually puts it 0.2 to 0.7 eV under the highest, and with nitrogen can put it further. Its conduction edge passes over up to as many empty levels that are spread over fewer than ten atoms.", "run_times": ["r²SCAN and HSE06 on the channel's crystal (4 atoms): 11 s on 16 vCPUs (Intel Xeon).", "melt, quench and vibrations of the glass with PET-MAD, 6 runs (112 atoms): 1,580 to 2,376 s each on 4 vCPUs (AMD EPYC, Intel Xeon).", "r²SCAN relaxation of the glass in the DFT code, 6 runs (112 atoms): 109 to 357 s each on 16 vCPUs (AMD EPYC, Intel Xeon).", "levels of the glass in the DFT code, once with HSE06 and twice with dielectric-dependent PBE0, 6 runs (112 atoms): 243 to 431 s each on 16 vCPUs (AMD EPYC, Intel Xeon).", "melt and quench of the insulator on the channel with PET-MAD, 10 runs (300 atoms): 1,520 to 2,464 s each on 16 vCPUs (AMD EPYC).", "r²SCAN relaxation of the stack in the DFT code, 10 runs (390 atoms): 380 to 818 s each on 16 vCPUs (AMD EPYC, Intel Xeon)."]}